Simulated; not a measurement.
{"formula": "Be2TeS", "space_group": "I-42d", "property": "Pockels effect", "method": {"name": "r²SCAN perturbation theory for χ⁽²⁾, the Raman tensors, the Born charges and the vibrations at Γ, in a clamped cell at 0 K and at low optical frequency", "program": "The DFT code for χ⁽²⁾, the Raman tensors and the refractive indices for the vibrations, the Born charges and the clamped permittivity for the crystal's structure, with our own scripts for combining those by Veithen, Gonze and Ghosez's formula", "known_error": "In our tests on ten bulk crystals with gaps over 1.5 eV in r²SCAN, a main entry was typically 16% from the measured one and 0.6 to 1.3 times it, but three or four times off against films of AlN and GaN, and other entries were rougher."}, "notes": ["r is in Voigt's notation, with x, y and z along a, b and c. Symmetry gives the entries that aren't listed, and all change sign in the inverted crystal.", "Each largest value is over all polarisations of the light and directions of the field. The field's sense, which isn't given, is the one that makes r positive, and its parts' signs follow that.", "A field E changes the refractive index n by −n³rE/2.", "The values leave out spin–orbit coupling.", "The remaining notes are on the crystal's structure and ground state.", "The gap in r²SCAN is typically 20 to 30% too narrow, by our tests.", "With spin–orbit coupling a gap in r²SCAN is usually too narrow, so it needn't be nearer the real one than the gap without."], "values": {"largest_r_pm_per_V": 0.41, "largest_n3r_pm_per_V": 6.37, "largest_n3r_over_the_permittivity_along_the_field_pm_per_V": 0.79, "of_the_largest_r": {"light_polarised": "at θ = 63° from z and φ = 45° from x", "field": "at θ = 40° from z and φ = 45° from x", "electrons_part_pm_per_V": -0.44, "ions_part_pm_per_V": 0.85, "clamped_permittivity_along_the_field": 8.04, "vibrations_that_give_most": [{"frequency_cm-1": 501, "part_pm_per_V": 0.44, "kinetic_energy": "80% on Be and 18% on S"}, {"frequency_cm-1": 506, "part_pm_per_V": 0.32, "kinetic_energy": "80% on Be and 19% on S"}]}, "r_pm_per_V": {"r63": -0.4, "r41": -0.33}, "electrons_parts_pm_per_V": {"r63": 0.39, "r41": 0.39}, "ions_parts_pm_per_V": {"r63": -0.79, "r41": -0.71}, "refractive_indices_for_light_polarised": {"across c": 2.484, "along c": 2.491}}, "structure": {"cell": {"a": 5.266, "c": 10.492}, "sites": [["Be", "8d", 0.2965, 0.25, 0.125], ["Te", "4a", 0, 0, 0], ["S", "4b", 0, 0, 0.5]], "relaxed_in": "r²SCAN", "starting_structure": "a calculated one from the Alexandria database"}, "ground_state": {"method": "r²SCAN", "program": "dft", "energy_above_hull_meV_per_atom": 72, "magnetic_order": "none"}, "notes_on_the_results": {"notes": ["The electrons' response keeps r²SCAN's own gap, which is about 2.6 eV on its k-mesh, though a mesh can miss the band edges. The cell is clamped, as above its acoustic resonances, so the part that a piezoelectric strain adds is left out.", "The product n³r is largest for about the same light and field as r.", "The ratio of n³r to the clamped permittivity along the field is largest for about the same light and field as r.", "The structure was relaxed with older ones. The vibrations and the Born charges have the older ones too."]}, "run_times": {"this_property": ["r²SCAN DFPT Γ-point phonons, permittivity and Born charges with their ground state (8 atoms, 5×5×5 k-mesh, further k-points of its own for the field's response): 18 s on 16 vCPUs (AMD EPYC).", "r²SCAN DFPT Raman tensors and χ⁽²⁾ with their ground state (8 atoms, 5×5×5 k-mesh, further k-points of its own for the field's response): 44 s on 16 vCPUs (Intel Xeon).", "Together these used 16 vCPU-minutes."]}}